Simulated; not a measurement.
{"material": "amorphous Ge₃₁Ga₁₁Se₄₈Te₁₀", "nominal_atomic_percent": {"Ga": 11.0, "Ge": 31.0, "Se": 48.0, "Te": 10.0}, "how_its_cells_were_made": "A learned potential (a NEP) cooled 6 melts of about 100 atoms (starting temperature 1200 K) at 0.7 K/ps, under 0.3 GPa, and another, PET-MAD, annealed them. VASP, in r²SCAN+rVV10 without spin, then relaxed each glass's atoms and volume at 0 K. The melts were cooled under a load, which was chosen to bring six trial glasses near their measured densities. So fast a quench leaves more disorder than a real glass has, and the composition may really crystallise or unmix.", "cell": "Number 6 of 6. One cell's values scatter about the glass's.", "atoms_in_the_cell": {"Ga": 12, "Ge": 32, "Se": 49, "Te": 10}, "structure": {"method": "A learned potential's quench, last relaxed in r²SCAN+rVV10 by our DFT code.", "cubic_cell_side_angstrom": 14.198, "positions_angstrom": {"Ga": [[6.91, 1.59, 3.7], [3.56, 3.05, 10.36], [8.64, 12.73, 4.71], [11.79, 3.11, 13.62], [1.04, 0.68, 10.21], [4.93, 7.12, 5.72], [5.75, 5.27, 9.07], [10.49, 14.18, 12.31], [0.44, 12.68, 1.08], [14.15, 13.44, 7.25], [0.82, 9.11, 0.66], [9.41, 11.13, 12.01]], "Ge": [[10.95, 9.85, 5.94], [6.48, 3.75, 6.19], [7.54, 1.9, 7.61], [11.75, 5.9, 6.24], [4.86, 5.01, 2.52], [5.5, 10.02, 7.42], [5.67, 10.36, 10.46], [3.6, 9.84, 2.17], [12.35, 12.79, 4.06], [7.64, 13.87, 10.43], [13.75, 9.81, 7.58], [6.34, 13.81, 7.5], [1.97, 2.27, 6.88], [12.74, 4.58, 2.32], [8.77, 8.87, 0.43], [2.24, 0.68, 13.07], [12.13, 3.89, 10.03], [10.19, 0.73, 2.19], [5.31, 2.08, 0.6], [12.76, 11.78, 13.8], [12.36, 8.82, 12.3], [10.56, 8.01, 2.67], [0.11, 5.77, 5.65], [4.98, 4.31, 12.19], [13.2, 6.37, 13.13], [4.52, 13.08, 3.11], [5.62, 10.41, 4.95], [8.6, 3.25, 10.99], [12.83, 2.17, 5.55], [12.72, 7.46, 9.8], [4.81, 7.51, 12.43], [3.91, 3.81, 6.48]], "Se": [[1.71, 13.09, 11.65], [9.66, 8.78, 12.17], [0.93, 7.9, 12.82], [1.12, 11.49, 7.99], [12.77, 6.83, 2.91], [11.98, 12.96, 6.35], [2.16, 11.12, 0.32], [13.9, 4.2, 0.22], [13.29, 0.64, 8.99], [3.43, 5.45, 4.74], [6.84, 6.03, 7.04], [6.58, 3.89, 13.94], [12.53, 1.06, 12.75], [12.54, 9.55, 0.6], [0.16, 3.77, 7.43], [8.15, 12.24, 6.95], [13.94, 5.52, 10.93], [6.5, 6.11, 11.22], [6.77, 11.79, 3.32], [3.66, 2.87, 2.06], [6.14, 2.85, 9.41], [4.61, 0.76, 12.95], [10.33, 12.34, 13.98], [9.08, 0.9, 4.52], [3.71, 8.47, 7.21], [6.97, 4.05, 3.81], [3.41, 11.25, 4.57], [0.02, 3.71, 3.98], [1.29, 0.71, 1.01], [0.5, 7.83, 8.51], [3.03, 1.14, 8.79], [1.87, 8.18, 2.57], [6.9, 0.63, 1.54], [3.27, 5.79, 13.0], [1.34, 0.41, 5.58], [0.07, 11.72, 3.25], [6.03, 8.29, 3.97], [4.61, 11.75, 8.82], [1.49, 2.62, 11.76], [10.65, 4.5, 12.01], [11.13, 5.91, 8.71], [12.48, 0.75, 3.09], [7.15, 9.18, 8.99], [13.03, 11.06, 11.52], [10.37, 11.54, 3.48], [8.36, 1.12, 12.43], [3.74, 9.14, 11.1], [13.24, 9.26, 5.34], [9.33, 6.61, 1.11]], "Te": [[10.14, 12.79, 10.1], [11.36, 9.68, 8.68], [10.58, 3.74, 5.48], [6.02, 8.66, 0.13], [5.01, 0.63, 5.18], [3.16, 5.21, 8.78], [9.77, 7.46, 5.37], [6.8, 11.85, 12.29], [9.83, 2.09, 8.83], [10.41, 3.44, 1.7]]}}, "density": {"method": "The volume that VASP's r²SCAN+rVV10 gave after the learned potential's quench.", "known_error": "It was about 4% under the measured density in 32 chalcogenide glasses and films.", "g_per_cm3": 4.82}, "thermal_conductivity": {"method": "Calculated by the harmonic theory of Allen and Feldman, in r²SCAN+rVV10 without spin, by our plane-wave PAW DFT code. That relaxed the cell's atoms again at its volume, to 0.003 eV/Å, and found its force constants by perturbation theory, at 420 eV and Γ. They were interpolated to 4×4×4 wavevectors, with the long-ranged forces of the Born charges. A mode's diffusivity sums its couplings to the others by the heat flux, and we gave that sum's delta function a Gaussian's standard deviation of 0.41 meV, which is four spacings of the lower half of the modes. The modes have Bose–Einstein statistics, and the structure is frozen at every temperature. Anharmonicity, the long free paths of sound waves, any electrons' heat and a film's interfaces are left out.", "known_error": "It usually reads low, and it failed its check on changes. For about 35 chalcogenide glasses and films at room temperature, it gave a median of about 0.75 of the measured value, and 0.6 to 1.15 for eight in ten. Most bulk selenides read about 0.7, as did Ge₂Sb₂Te₅, the best-measured film, while one laboratory's films and two Te-rich glasses mostly read high. It followed the changes among bulk Ge–Ga–Se glasses, but among like tellurides it did worse than assuming none. Other temperatures are unchecked, and many such glasses soften or crystallise below 600 K.", "at_300_k_w_per_m_k": 0.181, "along_x_y_and_z_at_300_k_w_per_m_k": [0.139, 0.214, 0.189], "by_temperature_w_per_m_k": {"100 K": 0.16, "150 K": 0.172, "200 K": 0.177, "250 K": 0.179, "300 K": 0.181, "400 K": 0.182, "500 K": 0.183, "600 K": 0.183}}, "dielectric_response": {"method": "Perturbation theory in r²SCAN+rVV10 by our DFT code, on one shifted k-point, with the ions' part from the harmonic modes at Γ. One soft mode can dominate that part in a cell.", "known_error": "These weren't checked against measurements, and defect levels in a quenched cell's gap can inflate them. In 99 chalcogenide cells the electronic constant was a median 6% above that of a method in VASP, and the static one 9%. In this cell, the program warned that the k-points may be too few for this response.", "electronic_dielectric_constant": 9.89, "static_dielectric_constant": 17.9, "mean_born_charges_e": {"Ga": 2.46, "Ge": 2.2, "Se": -1.81, "Te": -1.13}}, "run_times": ["r²SCAN+rVV10 relaxation, perturbation theory with a field and Allen–Feldman sums in our DFT code (103 atoms): 3,391 s on 16 vCPUs (AMD EPYC)."]}